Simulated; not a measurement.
{"formula": "NaSnP", "space_group": "P6_3mc", "property": "dielectric response", "method": {"name": "r²SCAN perturbation theory for the field, and r²SCAN+rVV10 finite displacements for the vibrations, at 0 K", "program": "dft", "known_error": "In our tests against measurements, in r²SCAN, electronic permittivities of main-group and closed-shell compounds were typically 4% too high (65 crystals), and static ones under 20 were 4% off (85, mostly measured at room temperature)."}, "notes": ["In our tests on crystals that have gaps under 1.5 eV and no Pb or Bi, the electronic permittivity was up to 40% off.", "The indices and the reflectance, at normal incidence, hold well below the gap and above the vibrations, and the polarisability is by Clausius and Mossotti's relation. A single permittivity is a mean over directions, and the single index and the reflectance follow from the mean electronic permittivity. The principal indices are listed lowest first, and the birefringence is their spread.", "Tensors have x along a and y in the plane of a and b, and a Born tensor is that of the atom at its site's listed position, with a row for each direction of the field.", "The listed frequencies are harmonic, at Γ and transverse, with each degenerate set given once. Stability away from Γ wasn't calculated.", "The static permittivity is for a cell that keeps its shape, so it leaves out any part from a piezoelectric strain.", "The values leave out spin–orbit coupling."], "caution": "The crystal's structure or ground state is in some doubt; see the notes after the results.", "values": {"static_permittivity": 13.3, "electronic_permittivity": 9.0, "ionic_permittivity": 4.3, "refractive_index": 3.0, "principal_refractive_indices": [2.581, 3.189, 3.189], "birefringence": 0.608, "reflectance_below_the_gap": 0.25, "electronic_polarisability_Å3_per_formula_unit": 13.1, "static_permittivity_tensor": [[14.7, 0, 0], [0, 14.7, 0], [0, 0, 10.6]], "electronic_permittivity_tensor": [[10.2, 0, 0], [0, 10.2, 0], [0, 0, 6.66]], "born_charges_e": [{"site": "Na", "mean": 1.27, "tensor": [[1.05, 0, 0], [0, 1.05, 0], [0, 0, 1.69]]}, {"site": "Sn", "mean": 1.19, "tensor": [[1.82, 0, 0], [0, 1.82, 0], [0, 0, -0.09]]}, {"site": "P", "mean": -2.45, "tensor": [[-2.88, 0, 0], [0, -2.88, 0], [0, 0, -1.6]]}], "infrared_active_frequencies_cm-1": [113, 164, 272, 313], "permittivity_that_each_adds": [1.17, 1.17, 1.82, 0.14], "other_optical_frequencies_cm-1": [40, 69, 106, 184, 273, 326], "highest_polar_longitudinal_frequency_cm-1": 325}, "structure": {"cell": {"a": 3.887, "c": 11.529}, "sites": [["Na", "2b", "1/3", "2/3", 0], ["Sn", "2a", 0, 0, 0.2215], ["P", "2b", "1/3", "2/3", 0.3353]], "relaxed_in": "r²SCAN+rVV10", "starting_structure": "a calculated one from the Materials Project"}, "ground_state": {"method": "r²SCAN+rVV10", "program": "dft", "energy_above_hull_meV_per_atom": 0, "magnetic_order": "none"}, "notes_on_the_results": {"notes": ["Of the 4.30 that the ions add to the mean permittivity, 1.82 comes from the vibration at 272 cm⁻¹ (kinetic energy 81% P and 18% Sn), 1.17 from that at 164 cm⁻¹ (87% Na and 10% Sn) and 1.17 from that at 113 cm⁻¹ (86% Na and 13% Sn). The polar vibrations' mean frequency, weighted by what each adds and taken over inverse squares, is 163 cm⁻¹.", "The lowest optical vibration's kinetic energy is 76% Sn and 19% P, and the highest one's 81% P and 17% Sn.", "The remaining notes are on the crystal's structure and ground state.", "At its size, the gap in r²SCAN+rVV10 is typically 20 to 40% too narrow, by our tests, and can be under half the real one."]}, "run_times": {"this_property": ["r²SCAN+rVV10 finite-difference Γ-point phonons with their ground state (6 atoms, 147 k-points): 9 s on 16 vCPUs (AMD EPYC).", "r²SCAN DFPT permittivity and Born charges with their ground state (6 atoms, 147 k-points, 243-point k-mesh for the density and further k-points of its own for the field's response): 42 s on 4 vCPUs (AMD EPYC).", "Together these used 5.2 vCPU-minutes."]}}